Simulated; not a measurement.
{"formula": "TlRu(HF2)F4", "space_group": "P1", "property": "band gap", "method": {"name": "HSE06, without phonons or spin–orbit coupling", "program": "dft", "known_error": "In our one test on a magnet of a 4d or 5d metal HSE06's gap was about 2 eV wider than the measured one, and in 44 magnetic insulators of 3d metals it missed by 0.7 eV on average."}, "notes": ["Whether the gap is direct is judged in the zone of the magnetic cell, which is twice as large as the crystal's primitive cell and folds its bands.", "Excitations within a partly filled d shell can absorb light far below this gap.", "Spin–orbit coupling, which is left out, may change this gap.", "The remaining notes are on the crystal's structure and ground state.", "The magnetic orders were compared without spin–orbit coupling, which is strong on Ru, and can change which is lowest.", "r²SCAN can choose the wrong magnetic order, or give one to a crystal that really has none."], "structure": {"cell": {"a": 5.034, "b": 5.39, "c": 5.799, "alpha": 80.77, "beta": 84.54, "gamma": 62.1}, "sites": [["Tl", "1a", 0, 0, 0], ["Ru", "1a", 0.5552, 0.6412, 0.5235], ["H", "1a", 0.5461, 0.1482, 0.5199], ["F", "1a", 0.142, 0.8609, 0.4746], ["F", "1a", 0.468, 0.4925, 0.8326], ["F", "1a", 0.5535, 0.9604, 0.6552], ["F", "1a", 0.55, 0.3243, 0.39], ["F", "1a", 0.631, 0.7946, 0.2121], ["F", "1a", 0.9624, 0.4222, 0.577]], "relaxed_in": "r²SCAN", "starting_structure": "a calculated one from the Alexandria database"}, "values": {"band_gap_eV": 2.66, "gap_type": "indirect", "least_direct_gap_eV": 2.69, "band_gap_with_spin_orbit_eV": null}, "ground_state": {"method": "r²SCAN", "program": "dft", "energy_above_hull_meV_per_atom": 22, "band_gap_eV": 0.88, "band_gap_with_spin_orbit_eV": 0.88, "magnetic_order": "antiferromagnetic"}, "notes_on_the_results": {"notes": ["HSE06 with spin–orbit coupling isn't set up here for magnets. The change that the coupling makes in r²SCAN would leave a gap of 2.66 eV, but what it does to this partly filled shell there needn't hold in HSE06."]}, "run_times": {"this_property": ["HSE06 single point with band energies (18 atoms, 32 k-points, bands at 4 k-points, spin-polarised): 1.8 min on 16 vCPUs (Intel Xeon)."]}}